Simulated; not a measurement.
{"formula": "MgIrCu", "space_group": "Imma", "property": "magnetic ground state among collinear orders", "method": {"name": "r²SCAN", "program": "dft", "known_error": "On metals with no moment on V to Ni or in an f shell in our tests, it told rightly whether a magnet has a net moment or is an antiferromagnet in 4 of 7, gave moments to 7 of 18 that have no magnetic order, and made weak magnets' moments several times too large. Its competing phases and elements may have used any of our builds. Put on one zero, their energies agreed within 0.13 meV per atom in nine of ten, but about one magnetic run in fifty ended in another state."}, "notes": ["The moments are spins alone, and a site's is that within a sphere whose radius is about 0.4 of its atom's shortest bond.", "The values with spin–orbit coupling rest on a further run, with no atom moved and the spins started along c. All the others leave it out.", "The polarisation is averaged over about 0.1 eV.", "The magnetic orders were compared without spin–orbit coupling, which is strong on Ir, and can change which is lowest."], "caution": "Some of these results are doubtful; see the notes after them.", "structure": {"cell": {"a": 4.845, "b": 5.204, "c": 7.153}, "sites": [["Mg", "4e", 0, 0.25, 0.6298], ["Ir", "4a", 0, 0, 0], ["Cu", "4c", 0.25, 0.25, 0.25]], "relaxed_in": "r²SCAN", "starting_structure": "a calculated one from the Alexandria database"}, "values": {"magnetic_order": "ferromagnetic", "kind_of_order_is_decided_in_this_method": true, "net_moment_μB_per_formula_unit": 0.31, "magnetisation_T": 0.081, "site_moments_μB": {"Ir": 0.32}, "spin_polarisation_at_fermi_level_percent": 29, "with_spin_orbit": {"sizes_of_spin_moments_μB": {"Ir": 0.2}, "net_spin_moment_μB_per_formula_unit": 0.2}, "without_it_on_the_same_k_points": {"sizes_of_spin_moments_μB": {"Ir": 0.29}, "net_spin_moment_μB_per_formula_unit": 0.3}, "list_of_orders": [{"order": "parallel spins", "energy_meV_per_magnetic_atom": 0}, {"order": "spins opposed in half of the Ir–Ir pairs at 4.33 Å (0.2 μB on Ir)", "energy_meV_per_magnetic_atom": 7.9}, {"order": "no moments", "energy_meV_per_magnetic_atom": 10.2}]}, "ground_state": {"method": "r²SCAN", "program": "dft", "energy_above_hull_meV_per_atom": 43}, "notes_on_the_results": {"notes": ["By their coarse meshes of k-points, the list's energies can be several meV off.", "DFT often gives a metal weak moments that the real one lacks, so this one's may not be real.", "This is the lowest state found from eight collinear starts. The list's distances and energies, per Ir, are from rougher runs with fewer k-points, on the structure relaxed from parallel spins. With the two compared states relaxed and with the full k-points, the best other state lies 9.2 meV per Ir higher."]}}